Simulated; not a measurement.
{"step": "CH3C(CH)CHC(CH2)CH2* → CH3C(C)CHC(CH2)CH2* + H*", "face": "Ru(10-15)", "about": "Part of a network of reactions for the thermal atomic layer deposition of Ru on itself. The slab was cut from the crystal at rev-vdW-DF2's lattice (a = 2.711, c = 4.276 Å), and is 7.2 Å thick, with its lowest 50% of atoms held. It has narrow (0001) terraces, between steps of both close-packed sorts. In rev-vdW-DF2's tests of this slab with Cl, CO and an adatom, a finer k-mesh than the energies' moved an energy of adsorption by up to 0.01 eV (0.6%), a wider cell (where the site was the same) by 0.01 eV (0.6%), and more held layers by 0.13 eV (7.0%), where the percentages are of those energies' mean size.", "method": "Plane-wave PAW DFT in our DFT code. rev-vdW-DF2 made the structures and vibrations, from starts that learned potentials proposed, and r²SCAN+rVV10, optB88-vdW and RPBE are single points on those structures. optB88-vdW is close kin to rev-vdW-DF2, so their agreement shows little, and RPBE has no dispersion, so it binds large fragments too weakly. A star marks what is adsorbed. Each fragment is alone in its cell on a clean face, where a film that grows is crowded and rough. Energies are electronic, with no zero-point energy unless they say so. The slab is Ru80, with its lowest 40 atoms held, in a cell of 1.35 nm² by 25 Å, with a dipole correction. Its k-mesh is 2×2 shifted for structures and 3×3 for energies, which are extrapolated from a Gaussian smearing of 0.2 eV. Each energy had a search for lower electronic states. rev-vdW-DF2's also tested for a magnet, and the other methods have spin only where it found one. Wavenumbers are with the slab held still, so by the reduced mass the stretch of a bond to one of its atoms is too low, by up to about half where that atom is much the lighter. Reactants and products are each at their lowest found, and apart, from runs that aren't among those timed here. Atoms count as bonded within 1.22 times the sum of their covalent radii plus 0.1 Å, and hollows of different stacking aren't told apart.", "search": "The learned potential PET-MAD began 18 scans and 40 guesses with the bonds half made, and refined the lowest, which it also tried at 24 other places. Another learned potential climbed from 32 copies of the lowest tops. DFT tried 2 of the lowest paths, and a lower one may exist. Moves between sites and conformers are taken to be faster than the step. One calculator jumped between all these structures, which is the likely cause of any warning on its trajectory's energy.", "known_errors": ["Against 15 barriers of small molecules on Ru, Rh, Ir and NiAl, derived from measurements (three are those of functionals that match molecular beams, one of them RPBE), the mean absolute error was 0.41 eV (46% of the mean size) in rev-vdW-DF2, 0.50 (55%) in r²SCAN+rVV10, 0.35 (39%) in optB88-vdW and 0.16 (18%) in RPBE. On average rev-vdW-DF2 put the 7 from the gas 0.56 eV (77%) too low, the 5 splittings on the surface 0.29 eV (31%) too low and the 3 recombinations 0.28 eV (22%) too high. In rev-vdW-DF2, 29 differences between them of over 0.2 eV (0.87 on average) were 58% off, and 86% had the right sign. So rev-vdW-DF2 missed our pass mark (0.2 eV and 25%, with differences under 50% off and 85% right in sign). RPBE met it. Trends between faces are barely tested. No measured case had a halogen, a precursor or a large ligand, or was on Mo or a silicide.", "A random 162 steps were searched again on PET-MAD alone, about three times as hard and from another seed. In rev-vdW-DF2 its top was over 0.1 eV lower (about 14% of a typical barrier) in 24, and that much higher in 11. Only 10 of the lower ones were converged saddles that lead to the products, and those were at most 0.5 eV lower.", "As a test of the program alone, VASP made r²SCAN+rVV10 single points on the same structures for 1099 steps of smaller fragments without spin. Its barriers differed from our DFT code's by a mean 0.004 eV (0.6% of their mean size), and by at most 0.03."], "outcome": "The top is a saddle that was converged on DFT's forces, with a negative curvature along its mode. DFT relaxations from its two sides gave the structures before and after it. Those could stop at 0.05 eV/Å, so either may be a shelf and no true minimum.", "top_above_the_reactants_eV": {"rev-vdW-DF2": 0.27, "r²SCAN+rVV10": 0.16, "optB88-vdW": 0.52, "RPBE": 0.61, "range": "0.45 eV, 115% of their mean size (0.36 eV without RPBE)"}, "reaction_energy_eV": {"rev-vdW-DF2": -0.64, "r²SCAN+rVV10": -0.8, "optB88-vdW": -0.51, "RPBE": -0.44, "range": "0.36 eV, 60% of their mean size (0.29 eV without RPBE)", "signs": "agree"}, "rates": {"about": "By transition-state theory, at kT/h over the highest in free energy of the top and the two sides, with no tunnelling, diffusion or count of equivalent paths. Where two fragments meet, a constant is per site, and is to be multiplied by both coverages. The adsorbate's atoms vibrate harmonically on a rigid slab, with imaginary modes and those under 50 cm⁻¹ raised to that, which understates the entropy of what is loosely bound.", "°C": [200, 300, 400], "forward": {"rev-vdW-DF2_zero_point_change_to_the_top_eV": -0.26, "rev-vdW-DF2_prefactor_over_the_top_at_300_°C_per_s": "8.5e+12", "log10_rate_constant_per_s": {"rev-vdW-DF2": [12.8, 12.9, 13.0], "r²SCAN+rVV10": [13.0, 13.1, 13.1], "optB88-vdW": [10.0, 10.6, 11.0], "RPBE": [9.1, 9.9, 10.4], "range": [3.9, 3.2, 2.7], "range_without_RPBE": [3.0, 2.5, 2.1]}}, "backward": {"rev-vdW-DF2_zero_point_change_to_the_top_eV": -0.08, "rev-vdW-DF2_prefactor_over_the_top_at_300_°C_per_s": "9.9e+12", "log10_rate_constant_per_s": {"rev-vdW-DF2": [4.2, 5.8, 6.9], "r²SCAN+rVV10": [2.7, 4.5, 5.9], "optB88-vdW": [2.8, 4.7, 6.0], "RPBE": [2.6, 4.5, 5.8], "range": [1.6, 1.3, 1.1], "range_without_RPBE": [1.5, 1.3, 1.0]}}}, "in_rev-vdW-DF2": {"apart": {"CH3C(CH)CHC(CH2)CH2*": "C to 2 Ru; C to 1 Ru (×4)", "CH3C(C)CHC(CH2)CH2*": "C to 3 Ru; C to 1 Ru (×5); H to 1 Ru", "H*": "H to 2 Ru"}, "along_the_path": {"before": {"eV_against_the_top_on_the_structures_mesh": -0.04, "parting_C1–H2_Å": 1.24, "bonded": "C to 3 Ru; H to 1 Ru; C to 1 Ru (×2); C to 2 Ru (×3)"}, "top": {"eV_against_the_top_on_the_structures_mesh": 0.0, "parting_C1–H2_Å": 1.48, "bonded": "C to 3 Ru; H to 2 Ru; C to 1 Ru (×2); C to 2 Ru (×3)"}, "after": {"eV_against_the_top_on_the_structures_mesh": -0.68, "parting_C1–H2_Å": 3.01, "bonded": "C to 4 Ru; H to 3 Ru; C to 1 Ru (×4); C to 2 Ru"}}, "at_the_top": {"bonds_to_the_slab_Å": {"C1–Ru(s)": [2.06, 2.11, 2.34], "H2–Ru(s)": [1.89, 1.91], "C3–Ru(s)": [2.18], "C8–Ru(s)": [2.25, 2.54], "C10–Ru(s)": [2.12], "C11–Ru(s)": [2.27, 2.34], "C14–Ru(s)": [2.29, 2.48]}, "own_bonds_Å": {"C1–C3": 1.47, "C3–C4": 1.51, "C3–C8": 1.46, "C8–C10": 1.48, "C10–C11": 1.46, "C10–C14": 1.46}, "bader_charge_e": -1.07, "bader_charges_e": {"C1": -0.44, "C3": -0.06, "C4": 0.03, "C8": -0.16, "C10": -0.08, "C11": -0.23, "C14": -0.22}, "work_function_eV": {"clean": 4.87, "with_it": 4.32}, "d_band_centre_of_the_bonded_atoms_when_clean_eV": -1.43, "largest_move_of_a_slab_atom_Å": 0.1, "wavenumbers_cm-1": "712i 102 131 139 144 236 247 285 300 337 349 399 442 486 523 595 626 654 664 766 784 864 873 912 940 965 980 997 997 1130 1141 1207 1230 1270 1322 1352 1373 1387 1416 1427 2635 2745 2894 2909 2970 3032 3048 3058", "structure_Å": "C1 0.00 0.00 0.09; H2 1.30 0.22 0.76; C3 -1.03 -0.06 1.13; C4 -1.04 0.98 2.22; H5 -0.13 0.85 2.84; H6 -1.00 2.00 1.80; H7 -1.91 0.90 2.89; C8 -1.81 -1.29 1.20; H9 -1.20 -2.24 1.11; C10 -3.15 -1.50 1.80; C11 -4.13 -0.43 1.86; H12 -5.03 -0.61 2.46; H13 -3.74 0.61 2.00; C14 -3.66 -2.86 1.93; H15 -2.90 -3.66 2.07; H16 -4.54 -3.00 2.56; Ru(s) -0.12 1.43 -1.46; Ru(s) 0.18 -1.31 -1.48; Ru(s) -2.20 -0.15 -0.70; Ru(s) 2.16 1.66 -0.12; Ru(s) 2.44 -1.03 -0.12; Ru(s) -1.90 -2.88 -0.78; Ru(s) -4.26 -1.76 0.02; Ru(s) -4.49 0.99 0.03; Ru(s) -3.87 -4.46 0.05"}}, "run_times": ["a search for a fragment's poses with the learned potential PET-MAD (96 atoms): 705 s on 16 vCPUs (AMD EPYC).", "a search for a step's saddles with the learned potential PET-MAD (96 atoms): 538 s on 16 vCPUs (AMD EPYC).", "rev-vdW-DF2 search for a saddle and its ends in our DFT code, with the learned potential PET-MAD choosing the steps (96 atoms): 902 s on 16 vCPUs (AMD EPYC).", "rev-vdW-DF2 relaxation of a slab in our DFT code (80 atoms): 45 s on 16 vCPUs (AMD EPYC).", "rev-vdW-DF2 single point on a slab in our DFT code, with a search for lower electronic states, 3 runs (80 to 96 atoms): 31 to 1,142 s each on 16 vCPUs (AMD EPYC, Intel Xeon).", "r²SCAN+rVV10 single point on a slab in our DFT code, with a search for lower electronic states, 2 runs (80 to 96 atoms): 170 to 798 s each on 16 vCPUs (AMD EPYC, Intel Xeon).", "optB88-vdW single point on a slab in our DFT code, with a search for lower electronic states, 2 runs (80 to 96 atoms): 45 to 297 s each on 16 vCPUs (AMD EPYC, Intel Xeon).", "RPBE single point on a slab in our DFT code, with a search for lower electronic states, 2 runs (80 to 96 atoms): 39 to 82 s each on 16 vCPUs (AMD EPYC, Intel Xeon).", "searches for saddles and their ends with a learned potential, and not DFT (96 atoms): 28 s on one shared H100.", "rev-vdW-DF2 force constants of an adsorbate by finite differences in our DFT code, 3 runs (96 atoms): 824 to 2,162 s each on 16 vCPUs (Intel Xeon)."]}